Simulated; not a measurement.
{"formula": "Ba2HfVO6", "space_group": "I4/mmm", "property": "Bader charges", "method": {"name": "r²SCAN+U (U = 1 eV on V), with Bader's analysis of the density", "program": "our DFT code", "known_error": "In our tests on over 100 crystals, our DFT code's and VASP's mean charges of an element differed by 0.01 e in the median, and by about 0.3 e at most, in perchlorates, where our DFT code's match a calculation with all the electrons."}, "notes": ["Sites are numbered by element in the order of the structure's list, and are given only where an element's atoms differ by 0.05 e or more.", "A Bader charge is not an oxidation state: in a salt it's usually smaller, and in an alloy it also counts how the atoms share the space.", "Our own script averages the atoms' charges, and gives any maximum of the density on a bond between two like atoms of a non-metal or metalloid to those atoms.", "The values leave out spin–orbit coupling.", "The remaining notes are on the crystal's structure and ground state.", "r²SCAN+U can choose the wrong magnetic order, or give one to a crystal that really has none.", "A U can give moments to a compound with one d electron that really has none, as it does the metal SrVO₃, and VO₂, whose ions really pair."], "caution": "The crystal's structure or ground state is in some doubt; see the notes after the results.", "values": {"mean_charges_e": {"Ba": 1.57, "Hf": 2.64, "V": 2.23, "O": -1.34}, "charges_of_unlike_sites_e": {"O1": -1.3, "O2": -1.35}, "mean_basin_volumes_Å3": {"Ba": 20.9, "Hf": 9.8, "V": 7.0, "O": 12.6}}, "structure": {"cell": {"a": 5.791, "c": 7.991}, "sites": [["Ba", "4d", 0, 0.5, 0.25], ["Hf", "2a", 0, 0, 0], ["V", "2b", 0, 0, 0.5], ["O", "4e", 0, 0, 0.2649], ["O", "8h", 0.2538, 0.2538, 0]], "relaxed_in": "r²SCAN+U (U = 1 eV on V)", "starting_structure": "a calculated one from the Alexandria database"}, "ground_state": {"method": "r²SCAN+U", "program": "our DFT code", "energy_above_hull_meV_per_atom": 45, "magnetic_order": "antiferromagnetic"}, "notes_on_the_results": {"notes": ["The remaining notes are on the crystal's structure and ground state.", "The lowest calculated mixture of competing phases rests on the fitted energy of V, with which that metal's compounds are usually off by 0.1 eV for each of its atoms, and seldom by over 0.3. Alloys and other metal-rich compounds of V are left out in r²SCAN+U, and one of them might lower the mixture."]}, "run_times": {"this_property": ["Our DFT code, r²SCAN+U single point with Bader charges (20 atoms, 192 k-points, spin-polarised): 32 s on 16 vCPUs (AMD EPYC)."]}}